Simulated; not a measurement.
{"fragment": "ScI3", "formula": "ScI3", "covered_by": "Sc*, 12 in the cell, or 10.3 a nm²", "face": "Al₃Sc(111)", "about": "Part of a network of reactions for the thermal atomic layer deposition of Al3Sc on itself. The slab was cut from the crystal at rev-vdW-DF2's lattice (a = 4.094 Å), and is 7.3 Å thick, with its lowest 50% of atoms held and Al and Sc outermost. In rev-vdW-DF2 it had the lowest surface energy of 9 endings of 5 low-index faces that aren't polar, each in its smallest cell, at chemical potentials midway between those of the film's equilibria with its two neighbouring solids. In rev-vdW-DF2's tests of this slab with Cl, CO and an adatom, a finer k-mesh than the energies' moved an energy of adsorption by up to 0.03 eV (2.3%), a wider cell (where the site was the same) by 0.04 eV (2.8%), and more held layers by 0.11 eV (7.6%), where the percentages are of those energies' mean size.", "method": "Plane-wave PAW DFT in our DFT code. rev-vdW-DF2 made the structures and vibrations, from starts that learned potentials proposed, and r²SCAN+rVV10, optB88-vdW and RPBE are single points on those structures. optB88-vdW is close kin to rev-vdW-DF2, so their agreement shows little. RPBE has no dispersion, so it binds large fragments too weakly, to the slab and to each other. A star marks what is adsorbed. Energies are electronic, with no zero-point energy unless they say so. PET-MAD ran with D3 dispersion. The slab is Al48Sc16, with its lowest 32 atoms held, in a cell of 1.16 nm² by 27.5 Å, with a dipole correction. Its k-mesh is 2×2 shifted for structures and 3×3 shifted for energies, which are extrapolated from a Gaussian smearing of 0.2 eV. Each energy had a search for lower electronic states. rev-vdW-DF2's also tested for a magnet, and the other methods have spin only where it found one. But r²SCAN+rVV10, which favours magnets, was tried with spin on this layer in any case. In a bond or a structure the slab's atoms are marked (s) and the layer's (l), and z is from the slab's highest atom under the layer alone. Atoms count as bonded within 1.22 times the sum of their covalent radii plus 0.1 Å, and hollows of different stacking aren't told apart. Wavenumbers are with the slab held still, so by the reduced mass the stretch of a bond to one of its atoms is too low, by up to about half where that atom is much the lighter. The layer is held still too, so the stretch of a heavy atom's bond to one of its light atoms can be several times too low. The layer serves as the surface. Its atoms stay near their places in the lowest arrangement found in which all touch the slab, and none of the slab's moves by over about 1.8 Å. Each energy is taken against that layer alone. Whatever the equation names is added to the whole layer. Whether such a layer would form, or last at a process's temperature, isn't tested here.", "the_layer_alone_in_rev-vdW-DF2": {"copies_by_their_bonds": {"Sc to 3 Al": 8, "Sc to 1 Sc": 4}, "contacts_of_bonding_length_between_copies": {"Sc–Sc": 36}}, "known_errors": ["Against 9 binding energies of H, O and small molecules on Ru, Rh and Ir, derived from measurements, the mean absolute error was 0.33 eV (29% of the mean size) in rev-vdW-DF2, 0.49 (43%) in r²SCAN+rVV10, 0.33 (29%) in optB88-vdW and 0.29 (25%) in RPBE. In rev-vdW-DF2, all of them were too strong. RPBE's error is mostly that of NH₃ and two alkanes, which it binds too weakly or not at all. In rev-vdW-DF2, 7 differences between them of over 0.2 eV (0.61 on average) were 25% off, and 100% had the right sign. So rev-vdW-DF2 missed our pass mark (0.2 eV and 25%, with differences under 50% off and 85% right in sign). Trends between faces are barely tested. No measured case had a halogen, a precursor or a large ligand, or was on Mo or a compound.", "In all 26 whole reactions that were checked against tabulated enthalpies (of metal halides, carbonyls and RuO₄), all four methods put the way from the gaseous precursor to the film too far uphill, by a mean 1.6 to 1.9 eV a molecule (47% to 57% of the mean size). Their spread doesn't show this error, and how it's shared among the steps is unknown.", "That check is of clean faces. Among spectators only two values were checked, water's binding among O on Ru and CO's barrier to burning among O on Rh (with 0.44 of a layer, against the measured 0.5), and the mean absolute error was 0.18 eV (20% of the mean size) in rev-vdW-DF2, 0.33 (37%) in r²SCAN+rVV10, 0.18 (21%) in optB88-vdW and 0.27 (30%) in RPBE. These are too few for a pass.", "A lower arrangement may exist. A fragment that is no step's reactant has seldom had such a start.", "Of 161 random states and tops on covered faces, a search twice as long from another seed found one lower by over 0.1 eV for 29 (18%), by 1.12 eV at most, and only a higher one for 25. It found one for 1 of the 2 that had none.", "In 14 random cases with no spin in the narrower cells, VASP's r²SCAN+rVV10 gave the saddles' heights over their two ends within 0.008 eV of this program's on average (1.0% of their mean size), and 0.04 eV at worst."], "search": "The learned potential PET-MAD relaxed 112 starts, and then 64 changes to the lowest. The starts brought the free molecule down onto the layer, and as that could bond its centre to the surface, 48 more were docked. Another learned potential relaxed the lowest again, with more starts. DFT relaxed 5 of the proposed structures.", "reaction": "ScI3(g) → ScI3*", "its_energy_eV": {"covered": {"rev-vdW-DF2": -4.35, "r²SCAN+rVV10": -4.36, "optB88-vdW": -4.48, "RPBE": -3.4, "range": "1.08 eV, 26% of their mean size (0.13 eV without RPBE)", "signs": "agree"}, "clean": {"rev-vdW-DF2": -3.6, "r²SCAN+rVV10": -3.71, "optB88-vdW": -3.65, "RPBE": -2.21}}, "rise_from_the_clean_face_eV": {"rev-vdW-DF2": -0.75, "r²SCAN+rVV10": -0.64, "optB88-vdW": -0.83, "RPBE": -1.19, "range": "0.55 eV, 65% of their mean size (0.19 eV without RPBE)", "signs": "agree"}, "in_rev-vdW-DF2": {"bonded": "Sc to 4 Sc; I to 1 Sc (×3)", "bonded_on_the_clean_face": "Sc to 3 Al; I to 1 Sc (×3)", "bonds_to_the_slab_Å": {"Sc1–Sc(l)": [2.89, 3.55, 3.55, 3.55], "I2–Sc(l)": [2.85], "I3–Sc(l)": [2.85], "I4–Sc(l)": [2.85]}, "own_bonds_Å": {"Sc1–I2": 2.87, "Sc1–I3": 2.87, "Sc1–I4": 2.87}, "bader_charge_e": -1.0, "bader_charges_e": {"Sc1": 1.04, "I2": -0.68, "I3": -0.68, "I4": -0.68}, "work_function_eV": {"the_layer_alone": 3.72, "with_it": 4.14}, "moment_of_the_cell_μB": 0.18, "wavenumbers_cm-1": "15 18 18 42 42 75 87 87 95 186 195 196", "structure_Å": "Sc1 0.00 0.00 4.97; I2 -2.32 -1.33 6.03; I3 2.32 -1.34 6.03; I4 -0.01 2.67 6.03; Sc(l) -0.01 0.01 2.09; Sc(l) -0.01 3.08 3.21; Sc(l) -2.67 -1.53 3.21; Sc(l) 2.66 -1.54 3.21"}, "doubts": ["Some of these results are doubtful; see the notes after them."], "notes_on_the_results": {"doubts": ["In rev-vdW-DF2 2 of 5 starts of ScI3* didn't stay as they were. The lowest of those became ScI2* + I*, 0.01 eV below the given state, which may be short-lived.", "On PET-MAD 54 of 112 starts of ScI3* broke up, so it may split as it lands. Its state is only the lowest that stayed whole.", "The layer alone has a moment in r²SCAN+rVV10 that differs from rev-vdW-DF2's by over 2 μB, so that energy may include the slab's own magnetism."]}, "run_times": ["a search for a fragment's layers with the learned potential PET-MAD (84 atoms): 1,214 s on 16 vCPUs (AMD EPYC).", "anneals by molecular dynamics, and relaxations with a learned potential, and not DFT (76 atoms): 94 s on one shared H100.", "relaxations with a learned potential, and not DFT, 2 runs (76 to 80 atoms): 1 to 15 s each on one shared H100.", "rev-vdW-DF2 relaxation of a slab in our DFT code, 10 runs (76 to 80 atoms): 75 to 1,176 s each on 16 vCPUs (AMD EPYC, Intel Xeon).", "rev-vdW-DF2 single point on a slab in our DFT code, with a search for lower electronic states, 5 runs (76 to 80 atoms): 24 to 1,015 s each on 16 vCPUs (AMD EPYC, Intel Xeon).", "a search for a fragment's poses with the learned potential PET-MAD (80 atoms): 601 s on 16 vCPUs (Intel Xeon).", "r²SCAN+rVV10 single point on a slab in our DFT code, with a search for lower electronic states, 3 runs (76 to 80 atoms): 164 to 2,993 s each on 16 vCPUs (Intel Xeon).", "optB88-vdW single point on a slab in our DFT code, with a search for lower electronic states, 2 runs (76 to 80 atoms): 48 to 49 s each on 16 vCPUs (AMD EPYC).", "RPBE single point on a slab in our DFT code, with a search for lower electronic states, 2 runs (76 to 80 atoms): 39 to 55 s each on 16 vCPUs (AMD EPYC, Intel Xeon).", "rev-vdW-DF2 force constants of an adsorbate by finite differences in our DFT code (80 atoms): 776 s on 16 vCPUs (Intel Xeon)."]}